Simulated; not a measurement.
{"formula": "C7H5N", "space_group": "Pc", "property": "refractive index and optical absorption", "method": {"name": "r²SCAN+rVV10 by independent particles, moved to HSE06's gap, without excitons, local fields, phonons or spin–orbit coupling", "program": "dft", "known_error": "In our tests on three crystals of molecules or rare-gas atoms the refractive index was 6 to 9% too high, partly because their relaxed cells are denser than the measured ones."}, "notes": ["Local fields, which are strong in a molecule or a molecular ion, would lower the index most along its bonds, and can halve the birefringence.", "The onsets rest on HSE06's gap, which is too narrow in such crystals, and leave out excitons, which lower a real edge and so take back much of that error, or reverse it. In our two tests, that gap lay 0.3 and 0.4 eV above the measured edge of absorption.", "Coordinates of k are in the reciprocal axes of the conventional cell.", "The remaining notes are on the crystal's structure and ground state.", "In a crystal of molecules, the gap in r²SCAN+rVV10 was typically 35 to 45% narrower than by G₀W₀ in our tests."], "values": {"refractive_index_at_long_wavelengths": 1.84, "electronic_permittivity": 3.37, "refractive_index_at_589_nm": 1.9, "refractive_index_at_589_nm_by_polarisation": {"at 21° from a": 1.59, "along b": 1.99, "at 26° from c": 2.07}, "birefringence_at_long_wavelengths": 0.423, "birefringence_at_589_nm": 0.48, "abbe_number": 18, "onset_of_direct_absorption_at_1_per_μm_eV": 4.59, "onset_above_band_gap_eV": 0.14, "onset_of_direct_absorption_at_10_per_μm_eV": 4.71, "direct_absorption_at_589_nm_per_μm": 0, "efficiency_of_an_ideal_solar_cell_0.5_μm_thick_by_direct_absorption_percent": 0.0}, "structure": {"cell": {"a": 3.703, "b": 5.894, "c": 12.044, "beta": 95.31}, "sites": [["C", "2a", 0, 0.0143, 0], ["C", "2a", 0.1527, 0.1219, 0.5629], ["C", "2a", 0.3242, 0.2762, 0.6411], ["C", "2a", 0.3761, 0.2164, 0.7543], ["C", "2a", 0.4441, 0.4905, 0.6105], ["C", "2a", 0.6047, 0.3682, 0.1927], ["C", "2a", 0.6434, 0.4435, 0.3024], ["H", "2a", 0.2864, 0.0513, 0.7813], ["H", "2a", 0.4119, 0.4552, 0.024], ["H", "2a", 0.7017, 0.202, 0.1711], ["H", "2a", 0.7696, 0.337, 0.3687], ["H", "2a", 0.8536, 0.1363, 0.9468], ["N", "2a", 0.5318, 0.3518, 0.8329]], "relaxed_in": "r²SCAN+rVV10", "starting_structure": "a measured one from the Crystallography Open Database"}, "ground_state": {"method": "r²SCAN+rVV10", "program": "dft", "energy_above_hull_meV_per_atom": 366, "magnetic_order": "none"}, "notes_on_the_results": {"notes": ["Every transition is moved up by 0.82 eV, which makes the least direct gap 4.59 eV, as in HSE06. The band gap in HSE06 is 4.45 eV, and without phonons nothing is absorbed between the two.", "The transition across r²SCAN+rVV10's least direct gap, at a point near k = (0.5, 0.42, 0), is weak: its Kane energy 2|p|²/m is 0.48 eV, as a mean over polarisations. The first transition at that point whose mean Kane energy is 1 eV or more lies 0.26 eV higher.", "Some polarisation reaches 1 per μm at 4.59 eV, and at 4.70 eV all of them do, a spread of 0.11 eV. The first polarisation lies at 16° from c and the last at 25° from a, 75° apart.", "Up to 12 eV, the mean ε₂, smoothed by 0.1 eV, has 5 peaks, of which the lowest in energy and the most prominent are 10 at 4.9 eV, 3.3 at 6.3 eV, 3.0 at 7.4 eV and 2.9 at 8.1 eV.", "The remaining notes are on the crystal's structure and ground state.", "Its volume ends 6% smaller than in the measured structure from which it began. The calculation leaves out thermal and zero-point expansion."]}, "run_times": {"this_property": ["HSE06 single point with band energies (26 atoms, 24 k-points, bands at 7 k-points): 18 s on 16 vCPUs (AMD EPYC).", "r²SCAN+rVV10 single point with independent-particle optics (26 atoms, 64 k-points, 102 bands, k·p interpolation between the k-points): 29 s on 16 vCPUs (AMD EPYC).", "r²SCAN+rVV10 single point with independent-particle optics (26 atoms, 64 k-points, 1 k-point for the optics, 40 empty bands): 16 s on 16 vCPUs (AMD EPYC).", "Together these used 17 vCPU-minutes."]}}